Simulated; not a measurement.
{"formula": "Rb2Cu(H2P2O7)2·2H2O", "space_group": "P-1", "property": "lattice thermal conductivity", "of": {"temperature_K": 600}, "method": {"name": "the phonons' Boltzmann equation with three-phonon, four-phonon and isotope scattering but none by spins, and wave-like tunnelling between branches, on forces from r²SCAN", "program": "The DFT code, phono3py 4.13 and FourPhonon 1.3, with our own scripts for the force constants", "known_error": "In our tests near 300 K, some in PBEsol, crystals that were too anharmonic for this method or had imaginary modes came out at 0.3 to 4 times the measured value."}, "notes": ["The crystal is taken as perfectly ordered, and any mixing of its elements on one kind of site, as in a solid solution, would usually lower the conductivity, and greatly if their masses differ widely.", "The forces are those of the ferromagnetic state that was calculated, at 0 K. Heat that the spins carry is left out, and so is their scattering of phonons. That scattering would lower the lattice's part, above all where the spins are disordered. In our test at 300 K, MnF₂, MnO and MnTe, and NiO and Fe₂O₃ with a U, came out at 0.7 to 1.4 times their measured conductivities, but Cr₂O₃ at 3.4 times.", "An element's sites are numbered in the order in which the structure lists them.", "Wavevectors q are in the reciprocal axes of the conventional cell.", "The remaining notes are on the crystal's structure and ground state.", "r²SCAN can choose the wrong magnetic order, or give one to a crystal that really has none."], "caution": "Some of these results are doubtful; see the notes after them.", "structure": {"cell": {"a": 6.887, "b": 7.458, "c": 7.827, "alpha": 83.72, "beta": 71.87, "gamma": 84.32}, "sites": [["Rb", "2i", 0.3906, 0.7738, 0.2205], ["Cu", "1a", 0, 0, 0], ["H", "2i", 0.1154, 0.3164, 0.7636], ["H", "2i", 0.132, 0.1864, 0.6157], ["H", "2i", 0.2477, 0.4557, 0.0287], ["H", "2i", 0.4457, 0.2298, 0.3952], ["P", "2i", 0.1734, 0.2302, 0.2334], ["P", "2i", 0.2472, 0.6885, 0.7577], ["O", "2i", 0.0552, 0.2133, 0.7385], ["O", "2i", 0.0659, 0.7284, 0.6657], ["O", "2i", 0.1969, 0.1136, 0.0815], ["O", "2i", 0.2312, 0.8286, 0.887], ["O", "2i", 0.2391, 0.4956, 0.8388], ["O", "2i", 0.2648, 0.4162, 0.1536], ["O", "2i", 0.264, 0.1497, 0.3781], ["O", "2i", 0.435, 0.7122, 0.5854]], "relaxed_in": "r²SCAN", "starting_structure": "a calculated one from the Materials Project"}, "values": {"conductivity_W_per_m_K": null}, "ground_state": {"method": "r²SCAN", "program": "dft", "energy_above_hull_meV_per_atom": 5, "magnetic_order": "ferromagnetic", "kind_of_order_is_decided_in_this_method": false}, "notes_on_the_results": {"notes": ["The conductivity isn't settled, since the calculation gives its phonons a mean width of 32.8% of their frequencies, counting none as over 100%, which is too wide for the method, whose limit is 8%. That width may be the method's error, since the crystal has stiff bonds, with phonons up to 3613 cm⁻¹, and where such bonds swing, as in a molecular ion, this method can overstate four-phonon scattering. Without four-phonon scattering, whose calculated rates are unsure once they are so high, the mean width would be 6.9%. The fitted force constants give no imaginary phonon.", "The solution itself came to 1.42 W/(m K), as a mean over directions. That and the figures below may be far off, and count as no values. In our tests, crystals that were too anharmonic mostly came out at 0.4 to 0.9 times their measured conductivities, but CuI at 4 times. The force constants were fitted to the forces in 142 randomly displaced supercells, with Born charges found by perturbation theory with PBEsol+U, on the crystal as relaxed in that, with a U of 7 eV on Cu.", "By direction, the solution came to 1.41 W/(m K) along a, 1.40 along b and 1.66 along c, and its principal values are 1.02, 1.36 and 1.89. The lowest lies 42° from the normal to a and c.", "The heat capacity is 2.59 MJ/(m³ K). In displacements as large as classical thermal motion's, the cubic forces are 22% of the harmonic ones. The strongest bonds set that figure, which says little of a loosely held atom. Over all the modes, most of which carry little heat, the phonons' widths are on average 32.8% of their frequencies, and would be 6.9% without four-phonon scattering. Four-phonon collisions make 49% of the scattering of those that carry the heat.", "Half of the heat is carried by phonons below 34 cm⁻¹, and nine tenths below 409, in a spectrum that reaches 3613 and whose widest gap runs from 1653 to 2528. Half is carried by free paths of over 2.0 nm, in modes that hold 0.59% of the heat capacity. Half is carried by phonons that are faster than 1.7 km/s, and half by those that live longer than 0.98 ps. These medians follow whichever modes still carry the heat, so more scattering can raise them.", "By frequency, in steps of 100 cm⁻¹ from zero, the shares of the heat are 74, 7, 4, 5, 3, 2, 0, 0, 0 and 1%, with 5% above 1000. By branch, counted from the lowest at each wavevector, the first 6 carry 29, 31, 6, 2, 1 and 1%, and the other 87 together 30%.", "These are the 8 modes with the largest shares of the heat on this mesh of 175 wavevectors, each with its number of equivalent wavevectors, its frequency, speed and lifetime, and their joint share: branch 2 at q = (1/7, 0, 0), ×2, 14 cm⁻¹, 2.4 km/s, 8.4 ps, 6.4%; branch 1 at q = (0, 1/5, 0), ×2, 15 cm⁻¹, 1.7 km/s, 6.3 ps, 3.4%; branch 2 at q = (0, 0, 1/5), ×2, 14 cm⁻¹, 1.5 km/s, 8.5 ps, 3.2%; branch 2 at q = (1/7, 0, 1/5), ×2, 27 cm⁻¹, 2.6 km/s, 2.8 ps, 3.1%; branch 1 at q = (0, 0, 1/5), ×2, 11 cm⁻¹, 1.2 km/s, 10 ps, 2.7%; branch 2 at q = (1/7, −1/5, 0), ×2, 29 cm⁻¹, 3.0 km/s, 1.8 ps, 2.2%; branch 1 at q = (1/7, 0, 0), ×2, 12 cm⁻¹, 1.8 km/s, 4.1 ps, 1.8%; branch 3 at q = (0, 0, 1/5), ×2, 33 cm⁻¹, 3.2 km/s, 0.98 ps, 1.7%. The modes nearest Γ also stand for the longer waves that the mesh misses, so their shares, and those of the lowest frequencies, depend on the mesh. The four-phonon rates are sampled at random, so the lifetime and share of a mode that is scattered mostly that way can be far off.", "It would be 17% higher without four-phonon scattering, the same with one isotope of each element, and the same by relaxation times. Tunnelling between modes gives 90% of it, or 1.3 W/(m K), which is left out of the shares of the heat above. In grains of 100 nm, whose walls scatter every phonon, it is 1.42 W/(m K), or 100% as much. That includes 1.3 W/(m K) of tunnelling, which was calculated again with the walls' scattering added to the modes' widths. Of the heat in those grains, tunnelling aside, half is carried below 34 cm⁻¹ and nine tenths below 411, and the lowest three branches carry 65%. With tunnelling, the conductivity within such a grain is 1.41 W/(m K) along a, 1.40 along b and 1.66 along c. Tunnelling isn't calculated again for the mean values without four-phonon scattering and with one isotope of each element, but is held at 1.3 W/(m K).", "By the fitted force constants, the lowest optical mode at Γ is 42 cm⁻¹, with 48% of its kinetic energy on O (11% on O4), 36% on Rb and 15% on P; and the lowest mode of the waves that double the cell, at q = (0, 0, 1/2), is 22 cm⁻¹, with 39% of its kinetic energy on O, 30% on Rb, 19% on P and 11% on Cu. Under 40 cm⁻¹ the fit can be off by tens of cm⁻¹, and can hide a weak instability. A mode can be low because its atoms are heavy, so these shares needn't show which atom is held most loosely.", "At 600 K its phonons are strongly damped. Heat then also shifts their frequencies, which is left out, and can change the value by a third or more. The widths and the four-phonon share may be too high, and the conductivity too low, since the crystal has stiff bonds, with phonons up to 3613 cm⁻¹, and where such bonds swing, as in a molecular ion, this method can overstate four-phonon scattering. Hydrogen's zero-point motion is large, and its effect on the force constants is left out. In our test, r²SCAN gave LiH 1.5 times its measured conductivity, and NaH 3 times a pressed pellet's.", "A separate calculation of its harmonic spectrum, by frozen waves, found no imaginary mode at its own wavevectors.", "The remaining notes are on the crystal's structure and ground state.", "The magnetic order is undecided, since the lowest states are too close to rank with confidence.", "Without a U, the gap in r²SCAN of a compound with moments on an open d shell can be several times too narrow."]}, "run_times": {"this_property": ["Drawing of randomly displaced supercells: 5 s on 4 vCPUs (AMD EPYC).", "r²SCAN single point, 146 runs (spin-polarised): from 16 s (124 atoms, 4 k-points) to 1.8 min (155 atoms, 12 k-points) on 16 vCPUs (AMD EPYC), summing to 93 min.", "PBEsol+U single point, 3 runs (31 atoms, spin-polarised): from 10 s (36 k-points) to 27 s (120 k-points) on 16 vCPUs (AMD EPYC), summing to 51 s.", "PBEsol+U search for the lowest filling of the orbitals (31 atoms, 8 k-points, spin-polarised, light settings): 18 s on 4 vCPUs (AMD EPYC).", "PBEsol+U relaxation (31 atoms, 36 k-points, spin-polarised, 12 steps): 36 s on 16 vCPUs (AMD EPYC).", "PBEsol+U single point with band energies, 2 runs (31 atoms, 120 k-points, spin-polarised): 30 s (bands at 22 k-points) and 49 s (bands at 106 k-points) on 16 vCPUs (AMD EPYC).", "PBEsol+U DFPT permittivity and Born charges with their ground state (31 atoms, 48 k-points, further k-points of its own for the field's response, spin-polarised): 82 s on 16 vCPUs (AMD EPYC).", "phono3py and FourPhonon, phonon Boltzmann transport with three-phonon scattering and randomly sampled four-phonon processes, after a fit of force constants to given forces (31 atoms, 175 three-phonon q-points): 25 min on 32 vCPUs (Intel Xeon).", "Together these used 39 vCPU-hours."]}}